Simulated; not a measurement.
{"formula": "Ca3RhN3", "space_group": "Cmcm", "property": "orbital make-up of the electronic states", "method": {"name": "r²SCAN, with Löwdin's projections of the states", "program": "our DFT code", "known_error": "In our tests on 61 crystals, our DFT code and VASP agreed within 0.05 eV on a centre and 1 point on a share nine times in ten, but another choice of orbitals often changes a share by 10 to 60% of itself, and typically moves a centre by 0.1 eV, or by 0.3 for an early metal's d and 0.7 for a metal's p."}, "notes": ["Our DFT code projects the states on free atoms' orbitals, made orthogonal by Löwdin's method, and our own script averages over energy, so counts and shares are approximate.", "A shell's centre is the mean energy of the middle 80% of its filled states, over all its element's atoms, and its marks are the means around their 10% and 90% points. Its count includes its share of the bonds, so a formally empty shell has one too.", "What a shell has below the lowest energy that is counted, as in the 2s bands of N, O and F, is left out, so its count can be short.", "Energies are from the Fermi level, and states are counted down to −12 eV. A shell may have gaps between its marks, so its centre is a mean and needn't be a level. Weight in a distant band can pull a mark far out, and the centre too.", "Densities of states are of both spins, and are converged to about 5%, except beside narrow peaks and in dips. Those at the Fermi level are averaged over about 0.1 eV, so beside a steep edge they take in its tail.", "The rest of the states lies in shells that aren't named, such as most elements' outer s, or in no orbital, as between the atoms. Most metals' empty p shells aren't projected on, so their neighbours' counts and shares take in part of that weight.", "The empty d shell of Ca is projected on for the shares, and not for the counts.", "The d shell of Ca is wide enough to take in part of the neighbours' states, so its weight at the Fermi level can be too high."], "structure": {"cell": {"a": 8.49, "b": 10.347, "c": 4.955}, "sites": [["Ca", "4c", 0, 0.1066, 0.25], ["Ca", "8g", 0.2153, 0.3842, 0.25], ["Rh", "4c", 0, 0.6957, 0.25], ["N", "4c", 0, 0.8798, 0.25], ["N", "8g", 0.2052, 0.6213, 0.25]], "relaxed_in": "r²SCAN", "starting_structure": "a calculated one from the Open Quantum Materials Database"}, "values": {"filled_shells": {"Rh 4d": {"electrons_per_atom": 7.5, "centre_eV": -4.05, "lower_mark_eV": -5.8, "upper_mark_eV": -0.8}, "N 2p": {"electrons_per_atom": 4.5, "centre_eV": -3.41, "lower_mark_eV": -5.5, "upper_mark_eV": -1.1}}, "states_at_the_fermi_level_per_eV_per_atom": 0.39, "mean_states_per_eV_per_atom_in_ranges_from_the_fermi_level": {"−1.5 to 0 eV": 0.38, "−0.3 to 0 eV": 0.21, "0 to 0.3 eV": 0.4, "0 to 1.5 eV": 0.46}, "shares_at_the_fermi_level_percent": {"N 2p": 40, "Rh 4d": 29, "Ca 3d": 25, "the rest": 6}, "states_at_the_fermi_level_per_eV_per_atom_of_its_element": {"Ca 3d": 0.22, "Rh 4d": 0.79, "N 2p": 0.37}}, "ground_state": {"method": "r²SCAN", "program": "our DFT code", "energy_above_hull_meV_per_atom": 11, "magnetic_order": "none"}, "notes_on_the_results": {"notes": ["Within 1.5 eV of the Fermi level the density of states, per eV and atom and averaged over about 0.1 eV, is highest (0.73) at −0.70 eV. It stays above half of that from −0.88 to −0.43 eV. Unaveraged, it is under 0.002, as in a gap or a very light band, from about −1.93 to −1.38 eV."]}, "run_times": {"this_property": ["Our DFT code, r²SCAN single point with density of states, 2 runs (14 atoms, 252 k-points, 1,300-point k-mesh for the density of states): 19 to 24 s each on 16 vCPUs (AMD EPYC).", "Of these, the runs added for the analysis of the shells (methods run: r²SCAN) used 5.1 vCPU-minutes.", "Of these, the runs added for the analysis of the Fermi level (methods run: r²SCAN) used 6.4 vCPU-minutes.", "A calculation may also rest on runs that weren't added for it."]}}